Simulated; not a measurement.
{"formula": "MgIn2Te4", "space_group": "P-42m", "property": "relaxed structure and formation energy", "method": {"name": "r²SCAN+rVV10", "program": "dft"}, "notes": ["A learned potential took the relaxation's first steps, and DFT finished it. No distortion of lower symmetry was looked for, except any that an order of spins or orbitals brings, so the crystal may be unstable against one.", "The values with spin–orbit coupling rest on a further run, with no atom moved. All the others leave it out.", "The hull is built from a list of measured and predicted phases of these elements, in the same method. Most of those were relaxed by a learned potential and then loosely by DFT, which in a few left the potential's cell as it was.", "The formation energy is relative to hcp Mg, fcc In and trigonal Te.", "The gap in r²SCAN+rVV10 is typically 20 to 30% too narrow, by our tests.", "With spin–orbit coupling a gap in r²SCAN+rVV10 is usually too narrow, so it needn't be nearer the real one than the gap without."], "structure": {"cell": {"a": 6.244, "c": 6.311}, "sites": [["Mg", "1a", 0, 0, 0], ["In", "2f", 0.5, 0, 0.5], ["Te", "4n", 0.2717, 0.2717, 0.2261]], "relaxed_in": "r²SCAN+rVV10", "before_relaxation": {"source": "a calculated one from the Alexandria database", "space_group": "P-42m", "cell": {"a": 6.334, "c": 6.39}, "sites": [["Mg", "1a", 0, 0, 0], ["In", "2f", 0.5, 0, 0.5], ["Te", "4n", 0.2711, 0.2711, 0.2257]]}}, "values": {"formation_energy_eV_per_atom": -0.602, "energy_above_hull_meV_per_atom": 0, "cohesive_energy_eV_per_atom": 3.05, "band_gap_eV": 1.26, "gap_is_direct": true, "least_direct_gap_eV": 1.26, "density_g_per_cm3": 5.16, "volume_Å3_per_atom": 35.16, "magnetic_order": "none", "formation_energy_with_spin_orbit_eV_per_atom": -0.597, "band_gap_with_spin_orbit_eV": 1.02, "least_direct_gap_with_spin_orbit_eV": 1.02, "dimensions_of_bonding": 3, "is_polar": false, "nearest_neighbours_Å": {"Mg–Te": 2.79, "In–Te": 2.81}, "neighbours": {"Mg": "4 Te at 2.79 Å [MgTe₄ tetrahedron, angles 105 to 119°]", "In": "4 Te at 2.81 Å [InTe₄ tetrahedron, angles 104 to 119°]", "Te": "1 Mg at 2.79 Å and 2 In at 2.81 Å"}, "lowest_mixture_of_other_formulas": [{"formula": "MgIn6Te10", "space_group": "C2", "share_of_atoms": 0.809, "formation_energy_eV_per_atom": -0.493, "structure_is_by_analogy": true}, {"formula": "MgTe", "space_group": "P6_3mc", "share_of_atoms": 0.191, "formation_energy_eV_per_atom": -1.029, "structure_is_from": "the Materials Project"}], "energy_above_that_mixture_meV_per_atom": -7}, "measured": ["Measured on In2MgTe4 (β-Cu2HgI4 type, I-42m): density 5.39 g/cm³."], "notes_on_the_results": {"notes": ["Through its 4 Te, Mg shares corners with 8 In. Through its 4 Te, In shares corners with 4 Mg and 4 In (In–Te–In 104°).", "Another structure of this formula, one from the Materials Project in space group I-4, lies 4 meV per atom below the crystal, which counts as a tie, and has nearly the same volume.", "No moments survive from a start with parallel spins.", "The band gap is direct, at Γ."], "on_the_method": {"known_error": "On compounds with a large volume per atom in our tests, it missed measured formation enthalpies by 0.06 eV per atom and volumes by 1.7% on average. Its competing phases and elements may have used any of our builds. Put on one zero, their energies agreed within 0.13 meV per atom in nine of ten, but about one magnetic run in fifty ended in another state."}}, "run_times": {"relaxation_and_ground_state": ["The learned potential PET-MAD, first guess at the structure, which DFT may not use (7 atoms): 16 s on 4 vCPUs (AMD EPYC).", "r²SCAN+rVV10 single point, 2 runs (7 atoms, 36 k-points): 7 s and 12 s (spin-polarised) on 4 vCPUs (AMD EPYC).", "r²SCAN+rVV10 relaxation (7 atoms, 36 k-points, 6 steps): 16 s on 4 vCPUs (AMD EPYC).", "r²SCAN+rVV10 relaxation (7 atoms, 150 k-points, 4 steps): 11 s on 16 vCPUs (AMD EPYC).", "r²SCAN+rVV10 single point with band energies, 2 runs (7 atoms, 36 k-points): 11 s (bands at 21 k-points) and 14 s (bands at 46 k-points) on 4 vCPUs (AMD EPYC).", "r²SCAN+rVV10+SOC single point with band energies, 2 runs (7 atoms, 36 k-points): 8 s (bands at 11 k-points) and 8 s (with a search for the band edges over many further k-points) on 16 vCPUs (AMD EPYC).", "Together these used 12 vCPU-minutes."]}}